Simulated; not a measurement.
{"formula": "Mg2Cu4Au3", "space_group": "C2/m", "property": "optical response and colour of a metal", "method": {"name": "r²SCAN", "program": "dft", "known_error": "In our tests on 21 metals, its reflectance near 633 nm missed the measured one by 4 percentage points in the median, but by 19 to 28 in copper, TiN and AuAl₂, and in an earlier test by 38 in VN."}, "notes": ["The spectrum is that of independent particles, without local fields or spin–orbit coupling. The free electrons' damping isn't calculated, but taken as 0.1 eV. The transitions between bands are smeared by 0.1 eV, and their lifetimes, which would smooth peaks and dips, are left out.", "A reflectance is a flat surface's at normal incidence, and the colour is that of its mirror reflection in daylight. They and ε are means over polarisations. The film is free-standing and has that mean ε, and the sunlight is AM1.5G. The sphere is far smaller than the wavelength, and a value for a range is a mean over photon energy. The dip is the lowest clear local minimum from 390 to 750 nm, and its place is only rough.", "r²SCAN puts the filled d bands of Cu and Au too high, so any transitions from them begin too low, in a true metal by some tenths of an eV.", "The lowest plasmon is taken as the first energy at which ε₁ rises through zero with an ε₂ under 2, or under 5 if that zero is sharp."], "values": {"unscreened_plasma_energy_of_free_electrons_eV": 7.29, "least_unscreened_plasma_energy_over_polarisations_eV": 6.59, "polarisation_of_plasmon_and_onset": "in the direction in which the crystal conducts best", "lowest_plasmon_eV": null, "interband_onset_eV": null, "reflectance_percent": {"450 nm": 49, "550 nm": 68, "633 nm": 82, "650 nm": 84}, "permittivity_at_633_nm": {"ε1": -14, "ε2": 6.1}, "dip_in_reflectance": {"wavelength_nm": 410, "reflectance_percent": 45}, "interband_ε2": {"0.5 eV": 69, "0.75 eV": 30, "1 eV": 28, "1.25 eV": 21, "1.5 eV": 10, "2 eV": 5.4, "3 eV": 7.7, "5 eV": 4.1}, "plasmonic_quality_−ε1/ε2_at_633_nm": 2.3, "colour_CIELAB": {"L*": 87, "a*": 3, "b*": 17, "C*": 18}, "sunlight_absorbed_by_an_opaque_piece_percent": 22, "daylight_through_a_10_nm_film_percent": 44, "width_of_hyperbolic_range_eV": 0.0, "absorption_of_a_small_sphere_in_water_um2_per_um3": {"400 to 700 nm": 28, "700 to 1350 nm": 1.8}, "mean_interband_ε2_from_800_to_2500_nm": 27}, "structure": {"cell": {"a": 8.739, "b": 3.908, "c": 8.205, "beta": 108.74}, "sites": [["Mg", "4i", 0.3368, 0, 0.7784], ["Cu", "4i", 0.0055, 0, 0.6691], ["Cu", "4i", 0.3306, 0, 0.1044], ["Au", "2a", 0, 0, 0], ["Au", "4i", 0.333, 0, 0.432]], "relaxed_in": "r²SCAN", "starting_structure": "a calculated one from the Alexandria database"}, "ground_state": {"method": "r²SCAN", "program": "dft", "energy_above_hull_meV_per_atom": 78, "magnetic_order": "none"}, "notes_on_the_results": {"notes": ["The free electrons' plasma energy is 7.29 eV (8.1 at 11° from a, 7.1 along b and 6.6 at 29° from c). The plasmon is given for light polarised in the direction in which the crystal conducts best. That polarisation's ε₁ first rises through zero at 8.48 eV, but with an ε₂ of 2.2 that is too damped to count as a plasmon. With such a loss a zero counts only if its width is under a fifth of its energy, and this one's width is more than that energy. That polarisation has no plasmon up to 21 eV.", "Up to 8 eV, the mean ε₂ of the transitions between bands has a local peak of 8.5 at 3.4 eV. For light polarised in the direction in which the crystal conducts best, the ε₂ of the transitions between bands is already over 1 at 0.3 eV, the lowest energy that is looked at, so no onset is given.", "At 633 nm, depending on the polarisation, the reflectance runs from 81 to 83%, a contrast of 2 points.", "The absorption of a small sphere of it in water has no strong, clear peak between 0.5 and 5 eV, but rises to 110 μm² per μm³ by 5 eV. The sphere's plasmon needs ε₁ near −3.5 and a small ε₂."]}, "run_times": {"this_property": ["r²SCAN single point with independent-particle optics (9 atoms, 480 k-points, 240-point k-mesh for the optics, 119 bands, k·p interpolation between the k-points): 1.9 min on 4 vCPUs (AMD EPYC)."]}}